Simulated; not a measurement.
{"step": "Mo(NH)F5* → MoNF5* + H*", "face": "β-Mo₂N(001)", "about": "Part of a network of reactions for the thermal atomic layer deposition of Mo2N on itself. The slab was cut from the crystal at rev-vdW-DF2's lattice (a = 4.244, c = 7.987 Å), and is 10.3 Å thick, with its lowest 67% of atoms held and Mo and N outermost. In rev-vdW-DF2 it had the lowest surface energy of 12 endings with the film's own formula, of 8 low-index faces that aren't polar, each in its smallest cell. In rev-vdW-DF2's tests of this slab with Cl, CO and an adatom, a finer k-mesh than the energies' moved an energy of adsorption by up to 0.03 eV (1.3%), a wider cell (where the site was the same) by 0.01 eV (0.4%), and more held layers by 0.01 eV (0.6%), where the percentages are of those energies' mean size. In rev-vdW-DF2 3.5% of the bulk crystal's phonon modes are imaginary, down to 125i cm⁻¹, so it may distort, though this slab didn't. By that functional's static energies this ending would take up more N wherever the film is stable, so a lone fragment here binds to a face that would probably be partly covered. Vibrations are taken on a rigid slab, so by the reduced mass the stretch of a bond to one of its N, other than H's, can be a quarter or more too low. The film is taken to be this form of the crystal, though it may grow in another, or be amorphous.", "method": "Plane-wave PAW DFT in our DFT code. rev-vdW-DF2 made the structures and vibrations, from starts that learned potentials proposed, and r²SCAN+rVV10, optB88-vdW and RPBE are single points on those structures. optB88-vdW is close kin to rev-vdW-DF2, so their agreement shows little, and RPBE has no dispersion, so it binds large fragments too weakly. A star marks what is adsorbed. Each fragment is alone in its cell on a clean face, where a film that grows is crowded and rough. Energies are electronic, with no zero-point energy unless they say so. The slab is Mo72N36, with its lowest 72 atoms held, in a cell of 1.08 nm² by 27.5 Å, with a dipole correction. Its k-mesh is 2×2 shifted for structures and 3×3 shifted for energies, which are extrapolated from a Gaussian smearing of 0.2 eV. Each energy had a search for lower electronic states. rev-vdW-DF2's also tested for a magnet, and the other methods have spin only where it found one. Wavenumbers are with the slab held still, so by the reduced mass the stretch of a bond to one of its atoms is too low, by up to about half where that atom is much the lighter. Reactants and products are each at their lowest found, and apart, from runs that aren't among those timed here. Atoms count as bonded within 1.22 times the sum of their covalent radii plus 0.1 Å, and hollows of different stacking aren't told apart.", "search": "The learned potential PET-MAD began 18 scans and 40 guesses with the bonds half made, and refined the lowest, which it also tried at 24 other places. Another learned potential climbed from 32 copies of the lowest tops. DFT tried 4 of the lowest paths, and a lower one may exist. Moves between sites and conformers are taken to be faster than the step. One calculator jumped between all these structures, which is the likely cause of any warning on its trajectory's energy.", "known_errors": ["Against 15 barriers of small molecules on Ru, Rh, Ir and NiAl, derived from measurements (three are those of functionals that match molecular beams, one of them RPBE), the mean absolute error was 0.41 eV (46% of the mean size) in rev-vdW-DF2, 0.50 (55%) in r²SCAN+rVV10, 0.35 (39%) in optB88-vdW and 0.16 (18%) in RPBE. On average rev-vdW-DF2 put the 7 from the gas 0.56 eV (77%) too low, the 5 splittings on the surface 0.29 eV (31%) too low and the 3 recombinations 0.28 eV (22%) too high. In rev-vdW-DF2, 29 differences between them of over 0.2 eV (0.87 on average) were 58% off, and 86% had the right sign. So rev-vdW-DF2 missed our pass mark (0.2 eV and 25%, with differences under 50% off and 85% right in sign). RPBE met it. Trends between faces are barely tested. No measured case had a halogen, a precursor or a large ligand, or was on Mo or a silicide.", "In all 26 whole reactions that were checked against tabulated enthalpies (of metal halides, carbonyls and RuO₄), all four methods put the way from the gaseous precursor to the film too far uphill, by a mean 1.6 to 1.9 eV a molecule (47% to 57% of the mean size). Their spread doesn't show this error, and how it's shared among the steps is unknown.", "A random 162 steps were searched again on PET-MAD alone, about three times as hard and from another seed. In rev-vdW-DF2 its top was over 0.1 eV lower (about 14% of a typical barrier) in 24, and that much higher in 11. Only 10 of the lower ones were converged saddles that lead to the products, and those were at most 0.5 eV lower.", "As a test of the program alone, VASP made r²SCAN+rVV10 single points on the same structures for 1099 steps of smaller fragments without spin. Its barriers differed from our DFT code's by a mean 0.004 eV (0.6% of their mean size), and by at most 0.03."], "outcome": "The top is a saddle that was converged on DFT's forces, with a negative curvature along its mode. DFT relaxations from its two sides gave the structures before and after it. Those could stop at 0.05 eV/Å, so either may be a shelf and no true minimum.", "top_above_the_reactants_eV": {"rev-vdW-DF2": 0.73, "r²SCAN+rVV10": 0.9, "optB88-vdW": 0.76, "RPBE": 0.78, "range": "0.17 eV, 21% of their mean size (0.17 eV without RPBE)"}, "reaction_energy_eV": {"rev-vdW-DF2": -0.6, "r²SCAN+rVV10": -0.68, "optB88-vdW": -0.52, "RPBE": -0.09, "range": "0.59 eV, 125% of their mean size (0.16 eV without RPBE)", "signs": "agree"}, "rates": {"about": "By transition-state theory, at kT/h over the highest in free energy of the top and the two sides, with no tunnelling, diffusion or count of equivalent paths. Where two fragments meet, a constant is per site, and is to be multiplied by both coverages. The adsorbate's atoms vibrate harmonically on a rigid slab, with imaginary modes and those under 50 cm⁻¹ raised to that, which understates the entropy of what is loosely bound.", "°C": [200, 300, 400], "forward": {"rev-vdW-DF2_zero_point_change_to_the_top_eV": -0.14, "rev-vdW-DF2_prefactor_over_the_top_at_300_°C_per_s": "3.0e+12", "log10_rate_constant_per_s": {"rev-vdW-DF2": [6.2, 7.3, 8.1], "r²SCAN+rVV10": [4.4, 5.8, 6.9], "optB88-vdW": [5.9, 7.1, 7.9], "RPBE": [5.7, 6.9, 7.8], "range": [1.8, 1.5, 1.2], "range_without_RPBE": [1.8, 1.5, 1.2]}}, "backward": {"rev-vdW-DF2_zero_point_change_to_the_top_eV": 0.03, "rev-vdW-DF2_prefactor_over_the_top_at_300_°C_per_s": "1.0e+13", "log10_rate_constant_per_s": {"rev-vdW-DF2": [-1.5, 1.0, 2.8], "r²SCAN+rVV10": [-4.1, -1.1, 1.0], "optB88-vdW": [-0.9, 1.5, 3.3], "RPBE": [3.4, 5.1, 6.3], "range": [7.5, 6.2, 5.3], "range_without_RPBE": [3.2, 2.6, 2.3]}}}, "in_rev-vdW-DF2": {"apart": {"Mo(NH)F5*": "Mo to 2 Mo; F to 1 Mo (×3); N to 1 Mo", "MoNF5*": "Mo to 4 Mo; F to 1 Mo (×4); N to 5 Mo", "H*": "H to 4 Mo"}, "along_the_path": {"before": {"eV_against_the_top_on_the_structures_mesh": -0.51, "parting_N7–H8_Å": 1.03, "bonded": "F to 1 Mo (×3); N to 1 Mo"}, "top": {"eV_against_the_top_on_the_structures_mesh": 0.0, "parting_N7–H8_Å": 1.36, "bonded": "Mo to 1 Mo; F to 1 Mo (×3); N to 1 Mo; H to 1 Mo"}, "after": {"eV_against_the_top_on_the_structures_mesh": -1.12, "parting_N7–H8_Å": 2.91, "bonded": "Mo to 1 Mo; F to 1 Mo (×3); N to 1 Mo; H to 4 Mo"}}, "at_the_top": {"bonds_to_the_slab_Å": {"Mo1–Mo(s)": [3.42], "F2–Mo(s)": [2.06], "F3–Mo(s)": [2.06], "F6–Mo(s)": [2.14], "N7–Mo(s)": [2.06], "H8–Mo(s)": [1.87]}, "own_bonds_Å": {"Mo1–F2": 2.12, "Mo1–F3": 2.15, "Mo1–F4": 1.87, "Mo1–F5": 1.86, "Mo1–F6": 2.09, "Mo1–N7": 1.76}, "bader_charge_e": -1.6, "bader_charges_e": {"Mo1": 2.51, "F2": -0.69, "F3": -0.69, "F4": -0.57, "F5": -0.56, "F6": -0.69, "N7": -0.95, "H8": 0.05}, "work_function_eV": {"clean": 4.15, "with_it": 5.37}, "d_band_centre_of_the_bonded_atoms_when_clean_eV": -0.3, "largest_move_of_a_slab_atom_Å": 0.27, "wavenumbers_cm-1": "1109i 77 84 90 130 134 152 165 246 263 272 299 321 332 358 379 434 437 469 603 610 671 846 1466", "structure_Å": "Mo1 0.00 0.00 2.60; F2 -1.11 1.54 1.66; F3 1.49 -1.22 1.66; F4 -0.91 0.84 4.00; F5 0.78 -0.96 4.00; F6 1.43 1.33 1.87; N7 -1.17 -1.09 1.86; H8 -2.32 -0.64 1.30; Mo(s) -1.45 -1.40 -0.16; Mo(s) -1.30 1.63 -0.39; Mo(s) 1.68 -1.37 -0.38; Mo(s) 1.74 1.67 -0.23"}}, "doubts": ["Some of these results are doubtful; see the notes after them."], "notes_on_the_results": {"doubts": ["Mo(NH)F5* has a moment in r²SCAN+rVV10 that differs from rev-vdW-DF2's by over 2 μB, so that energy may include the slab's own magnetism.", "MoNF5* has a moment in r²SCAN+rVV10 that differs from rev-vdW-DF2's by over 2 μB, so that energy may include the slab's own magnetism."]}, "run_times": ["a search for a fragment's poses with the learned potential PET-MAD (116 atoms): 853 s on 16 vCPUs (AMD EPYC).", "a search for a step's saddles with the learned potential PET-MAD (116 atoms): 1,227 s on 16 vCPUs (AMD EPYC).", "rev-vdW-DF2 search for a saddle and its ends in our DFT code, with the learned potential PET-MAD choosing the steps, 2 runs (116 atoms): 1,734 to 2,289 s each on 16 vCPUs (AMD EPYC, Intel Xeon).", "rev-vdW-DF2 relaxation of a slab in our DFT code (108 atoms): 56 s on 16 vCPUs (AMD EPYC).", "rev-vdW-DF2 single point on a slab in our DFT code, with a search for lower electronic states, 3 runs (108 to 116 atoms): 31 to 1,487 s each on 16 vCPUs (AMD EPYC, Intel Xeon).", "r²SCAN+rVV10 single point on a slab in our DFT code, with a search for lower electronic states, 2 runs (108 to 116 atoms): 227 to 282 s each on 16 vCPUs (AMD EPYC).", "optB88-vdW single point on a slab in our DFT code, with a search for lower electronic states, 2 runs (108 to 116 atoms): 90 to 95 s each on 16 vCPUs (AMD EPYC, Intel Xeon).", "RPBE single point on a slab in our DFT code, with a search for lower electronic states, 2 runs (108 to 116 atoms): 122 to 148 s each on 16 vCPUs (Intel Xeon).", "searches for saddles and their ends with a learned potential, and not DFT (116 atoms): 23 s on one shared H100.", "rev-vdW-DF2 force constants of an adsorbate by finite differences in our DFT code, 2 runs (116 atoms): 674 to 1,306 s each on 16 vCPUs (AMD EPYC, Intel Xeon)."]}